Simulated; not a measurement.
{"formula": "La2NiSnN", "space_group": "P2_1/m", "property": "Mössbauer parameters", "of": {"nucleus": "119Sn"}, "method": {"name": "r²SCAN", "program": "dft", "known_error": "In our tests its isomer shifts missed 27 measured ones by 0.12 mm/s on average, and its splittings were typically a quarter off, and too large for tin(II)."}, "notes": ["The parameters are for atoms at rest. Velocities are for the γ ray of 23.87 keV. The splitting has the sign of eQVzz, for the excited level's tabulated quadrupole moment Q of −132 mb (Stone, IAEA, INDC(NDS)-0833, 2021).", "The isomer shift is against CaSnO₃ or SnO₂, from the density at the nucleus by a straight line that is fitted to the measured shifts of 27 sites. How well it ranks similar crystals hasn't been tested.", "Spin–orbit coupling is left out, which can move the gradients at and beside Sn. In our tests it moved some heavy elements' by next to nothing, and Bi's in Bi₂Se₃ by over half."], "values": {"sites": {"Sn": {"isomer_shift_mm_per_s": 1.86, "quadrupole_splitting_mm_per_s": -1.25, "Vzz_1e21_V_per_m2": 14.3, "asymmetry": 0.56, "Vzz_axis": "along b"}}}, "structure": {"cell": {"a": 6.917, "b": 3.899, "c": 8.976, "beta": 108.83}, "sites": [["La", "2e", 0.2095, 0.25, 0.368], ["La", "2e", 0.2139, 0.25, 0.9727], ["Ni", "2e", 0.5631, 0.25, 0.7662], ["Sn", "2e", 0.6913, 0.25, 0.3072], ["N", "2e", 0.8507, 0.25, 0.8419]], "relaxed_in": "r²SCAN", "starting_structure": "a calculated one from the Alexandria database"}, "ground_state": {"method": "r²SCAN", "program": "dft", "energy_above_hull_meV_per_atom": 32, "magnetic_order": "none"}, "notes_on_the_results": {"notes": ["By Löwdin's projections, Sn's valence shell holds 1.44 s and 3.24 p electrons, of which the p orbital along the axis of Vzz holds 0.93 electrons, and the two across it 1.15 each on average. These counts move charge from anions to cations, so they compare only between sites with like neighbours, and to about 0.03 electron. In our tests such counts followed large changes of a gradient, but not always those of about 10%. In a few test crystals an s electron was worth about +3.6 mm/s of shift, and a p electron −0.4."]}, "run_times": {"this_property": ["r²SCAN single point with electric field gradients, 2 runs (10 atoms): 24 s (770 k-points) and 54 s (1,764 k-points) on 16 vCPUs (AMD EPYC).", "r²SCAN single point (10 atoms, 384 k-points): 28 s on 16 vCPUs (AMD EPYC).", "Together these used 28 vCPU-minutes."]}}